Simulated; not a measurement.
{"formula": "VFe4Ga3", "space_group": "Fmmm", "property": "magnetocrystalline anisotropy and orbital moments", "method": {"name": "r²SCAN with spin–orbit coupling, in the projected form, by second variation, summed by tetrahedra, without the spins' canting", "program": "dft", "known_error": "On 20 ferromagnetic metals in our tests, given their measured structures and orders, it had the measured easy direction for 16 and the anisotropy constant within a factor of two for 10, but another order can reverse its sign. r²SCAN has no unique form for spins that can tilt. On 60 random magnets with small cells, in the DFT code but with smearing, older PAW data and coarser k-meshes, the spin–orbit part in its multicollinear form, which we trust less, differed from the projected form's by a median of 21%, and had the other sign for 6."}, "notes": ["An element's sites are numbered as they come in the structure.", "The remaining notes are on the crystal's structure and ground state.", "r²SCAN puts the magnetic metals Cr, Fe and Co too low in energy beside many of their compounds, so one that has been made can seem unstable, most of all where that element is among its competing phases.", "r²SCAN can give a metal moments that are too large, or that the real one lacks, and can choose the wrong order."], "caution": "Some of these results are doubtful; see the notes after them.", "structure": {"cell": {"a": 5.707, "b": 6.288, "c": 11.084}, "sites": [["V", "4a", 0, 0, 0], ["Fe", "16j", 0.25, 0.25, 0.1233], ["Ga", "4b", 0, 0, 0.5], ["Ga", "8i", 0, 0, 0.2453]], "relaxed_in": "r²SCAN", "starting_structure": "a calculated one from the Alexandria database"}, "values": {"anisotropy_constant_MJ_per_m3": 0.003, "anisotropy_energy_meV_per_magnetic_atom": 0.0005, "easy_axis": "c", "hard_axis": "a", "direction_is_clear_of_the_k_point_error": false, "orbital_moments_μB": {"spins along c": {"Fe": 0.054}, "spins along b": {"Fe": 0.058}}}, "ground_state": {"method": "r²SCAN", "program": "dft", "energy_above_hull_meV_per_atom": 134, "magnetic_order": "antiferromagnetic"}, "notes_on_the_results": {"notes": ["In the calculated order, spins are parallel out to 2.73 Å, and opposed in all of the Fe–Fe pairs at 2.81 Å and in all at 2.85 Å. The real crystal's pattern can be another.", "Spin–orbit coupling is added to the collinear state by second variation. In r²SCAN the spin moments within atomic spheres are Fe ±2.23 μB.", "The easiest direction comes out as c. Spins along b cost 0.0005 meV per magnetic atom more, and along a, the hardest, 0.0074. The barrier between the first two is K = 0.0030 MJ/m³, to within about 0.0155 from the k-points and how they are summed. K is too near its error, so which direction is easier isn't settled.", "In meV per magnetic atom, the energy along b less that along c is made of +0.0184 from spin–orbit coupling in second variation with smearing, −0.0048 from removing the smearing and −0.0131 from the dipolar fields between the atoms (without a sample's shape). Half the change in each element's spin–orbit energy is V +0.0068, Fe −0.0002, Ga +0.0100. That splits what two elements cause together equally between them, and would add up to the first part if second order were exact.", "Orbital moments are means over a site's atoms, projected on orthogonalised (Löwdin) atomic orbitals, in second variation, and positive where parallel to the atom's spin.", "The dipolar part is summed over the spin density of the run without spin–orbit coupling. It leaves out each atom's field on itself, taking an atom to be all the points that lie nearest to it. With touching spheres as the atoms, it would be −0.0113 meV per magnetic atom, in place of −0.0131.", "In its projected form, r²SCAN sees the spin density only along the direction that is being tested, so a tilt of the spins away from that direction has no exchange field. Symmetry lets the spins cant when they lie along some of these directions. The projected form leaves out the energy of that canting, which can exceed the whole anisotropy, and reverse its sign.", "The finest k-mesh has 2,400 points. The directions' energies are summed on it by tetrahedra, which have no smearing but converge more slowly with the k-mesh. The density, the spin and orbital moments and the elements' shares have a Gaussian smearing of 0.1 eV. The PAW data and the cutoff, of 561 eV, are the defaults of the DFT code.", "The anisotropy is for 0 K, and includes the dipolar energy. We haven't tested the orbital moments against measurements. The anisotropy belongs to the distorted crystal, and can be quite different in space group I4/mmm, with which the relaxation began.", "The remaining notes are on the crystal's structure and ground state.", "The crystal's relaxation began in space group I4/mmm with 8 atoms in the primitive cell, and didn't keep that symmetry.", "Against the structure on which the magnetic orders were first compared, the lowest one's relaxation strains the crystal by up to 6.7% and shifts atoms by up to 0.05 Å."]}, "run_times": {"this_property": ["r²SCAN single point (16 atoms, 300 k-points, spin-polarised): 34 s on 8 vCPUs (Intel Xeon).", "NumPy and SciPy, dipolar sum over the spin density: 7 s on 8 vCPUs (Intel Xeon).", "r²SCAN single point with force-theorem magnetic anisotropy, continued from the converged state (16 atoms, 300 k-points, 2,400-point k-mesh for the non-self-consistent bands, spin-polarised): 7.7 min on 8 vCPUs (Intel Xeon).", "Together these used 67 vCPU-minutes."]}}